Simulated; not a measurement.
{"formula": "KNa(OH)2", "space_group": "I4/mcm", "property": "effective masses", "method": {"name": "r²SCAN without spin–orbit coupling or phonons, as the bare bands' conductivity masses, averaged over each edge's carriers at 300 K", "program": "The DFT code and BoltzTraP2 26.3.1", "known_error": "We have no test on bands as narrow as its holes', whose masses depend strongly on the functional, and whose real carriers often hop as small polarons, while in our tests the electrons' masses of 12 semiconductors were 8% off HSE06's."}, "notes": ["A carrier's mass is the harmonic mean over directions.", "The distance to the next band is the least at one k-point, among the states within 0.1 eV of the edge.", "Coordinates of k are in the reciprocal axes of the conventional cell.", "The remaining notes are on the crystal's structure and ground state.", "The gap in r²SCAN is typically 20 to 30% too narrow, by our tests."], "structure": {"cell": {"a": 6.558, "c": 6.59}, "sites": [["K", "4a", 0, 0, 0.25], ["Na", "4b", 0, 0.5, 0.25], ["O", "8h", 0.168, 0.668, 0], ["H", "8h", 0.2717, 0.7717, 0]], "relaxed_in": "r²SCAN", "starting_structure": "a calculated one, made by putting other elements into a structure from the Materials Project or the Crystallography Open Database and relaxing it with the learned potential PET-OMat"}, "values": {"electron_mass_mₑ": 0.48, "electron_masses_by_direction_mₑ": {"in the ab plane": 0.47, "along c": 0.49}, "electron_density_of_states_mass_mₑ": 0.47, "effective_density_of_conduction_states_at_300_K_per_cm3": 8.1e+18, "conduction_bottom_at": "Γ", "distance_to_the_next_conduction_band_eV": 3.19, "hole_mass_mₑ": 3.7, "hole_masses_by_direction_mₑ": {"in the ab plane": 2.5, "along c": 34}, "hole_density_of_states_mass_mₑ": 5.5, "effective_density_of_valence_states_at_300_K_per_cm3": 3.2e+20, "valence_top_at": "zone-boundary point k = (0, 0, 1)", "distance_to_the_next_valence_band_eV": 0.09}, "ground_state": {"method": "r²SCAN", "program": "dft", "energy_above_hull_meV_per_atom": 15, "magnetic_order": "none"}, "run_times": {"this_property": ["r²SCAN single point with band energies, 2 runs (12 atoms, 4×4×4 k-mesh, bands at 59 k-points): 10 to 11 s each on 4 vCPUs (Intel Xeon).", "r²SCAN single point with band energies, 3 runs (12 atoms, 4×4×4 k-mesh): from 6 s (bands at 254 k-points) to 7 s (bands at 320 k-points) on 16 vCPUs (Intel Xeon), summing to 19 s.", "BoltzTraP2, band interpolation and Boltzmann transport (12 atoms, 5 bands, 332 irreducible k-points): 11 s on 4 vCPUs (Intel Xeon).", "Together these used 7.2 vCPU-minutes."]}}